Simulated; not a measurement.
{"material": "amorphous Ta₀.₇Ca₀.₃O₁.₂₅N₀.₅₃ on monolayer MoS₂", "family": "amorphous insulators on monolayer channels", "design": {"channel": "MoS2", "host": "Ta", "guest": "Ca", "share": 0.3, "nitrogen": 0.3}, "what": "one cell of amorphous Ta₀.₇Ca₀.₃O₁.₂₅N₀.₅₃", "formula": "Ca11Ta26N20O46", "method": "Quenched from the melt with the learned potential PET-MAD, which also gave the vibrations, and relaxed with its cell in r²SCAN (our DFT code). The gap with vibrations is from one snapshot, so its difference from the gap at rest is noisy. A gap is at Γ. It passes over one filled level for every 20 anions, and up to as many empty ones that are spread over fewer than ten atoms. The optical permittivity is from r²SCAN in VASP.", "check_against_measurements": {"summary": "This method failed its check, against 20 barriers for holes by photoemission on MoS₂ and WS₂ of one or more layers. A change of insulator was 1.31 eV off (root mean square), where 0.5 was allowed and predicting no change gives 1.28. The values were 1.0 eV off, and the worst, one each of TiO₂ and ZnO, 2.5 eV. Three changes of channel on silica were 0.95 eV off, against 0.57. Six conduction edges by internal photoemission were from 0.4 eV too low to 1.4 eV too high. These figures are from before hydrogen was tethered to the anions in the melt. The channel's gap, which the barrier for electrons subtracts, is unchecked, as are the density, the permittivity and the bonds.", "properties": {}}, "caveats": ["By our own rule, a cell is partly crystallised if its cations' strongest Bragg peak is over half a perfect crystal's. Glassy ones have 0.15 to 0.4 of it, and some lie between.", "The hybrid's gaps of these glasses can miss those of real films by about 2 eV either way. Silica's is 9.9 eV against a measured 8.9 (Afanas'ev and Stesmans, 2000)."], "quench_ps": 13.8, "partly_crystallised": false, "density_g_cm3": 6.42, "optical_permittivity_zz": 4.362, "gap_ev": {"r2scan": 3.163, "hse06": 3.967, "dielectric_dependent_pbe0": 4.555, "dielectric_dependent_pbe0_with_vibrations": 4.31}, "cations": {"Ca": {"anions_around": 5.909, "median_bond_angstrom": 2.401}, "Ta": {"anions_around": 5.346, "median_bond_angstrom": 1.986}}, "largest_force_left_ev_angstrom": 0.043, "structure_from_learned_potential": {"lattice_angstrom": [[11.693, 0.0, 0.0], [0.0, 11.693, 0.0], [0.0, 0.0, 11.693]], "sites_fractional": [["O", 0.0513, 0.3175, 0.6728], ["Ca", 0.1165, 0.5287, 0.3287], ["Ta", 0.7941, 0.0657, 0.2002], ["Ta", 0.3087, 0.1996, 0.8], ["O", 0.2711, 0.3621, 0.3308], ["O", 0.7969, 0.2176, 0.5531], ["O", 0.9308, 0.587, 0.2299], ["Ca", 0.0301, 0.0019, 0.334], ["Ca", 0.245, 0.6287, 0.6501], ["Ta", 0.6925, 0.9019, 0.7657], ["O", 0.4791, 0.0874, 0.6418], ["N", 0.4824, 0.7161, 0.9497], ["Ta", 0.7737, 0.2411, 0.0085], ["Ta", 0.1012, 0.1741, 0.6198], ["O", 0.7704, 0.358, 0.3431], ["O", 0.6269, 0.7526, 0.1344], ["O", 0.3807, 0.3219, 0.1044], ["O", 0.6798, 0.5717, 0.5501], ["Ta", 0.0171, 0.4932, 0.6076], ["O", 0.708, 0.2087, 0.1782], ["Ta", 0.457, 0.4128, 0.7438], ["Ca", 0.4846, 0.9375, 0.1502], ["O", 0.0916, 0.7933, 0.6671], ["O", 0.9849, 0.5241, 0.9853], ["N", 0.397, 0.5574, 0.7801], ["Ta", 0.7134, 0.5493, 0.7111], ["O", 0.6762, 0.5407, 0.2382], ["Ta", 0.0524, 0.7636, 0.4957], ["O", 0.8638, 0.509, 0.727], ["Ta", 0.8746, 0.9016, 0.0061], ["N", 0.0255, 0.1728, 0.4718], ["O", 0.3392, 0.3094, 0.6759], ["Ta", 0.8839, 0.266, 0.4297], ["N", 0.7185, 0.8739, 0.9301], ["O", 0.5209, 0.3646, 0.2904], ["N", 0.9992, 0.0614, 0.6891], ["N", 0.3983, 0.7477, 0.1916], ["Ta", 0.3654, 0.4347, 0.2152], ["O", 0.4324, 0.561, 0.3477], ["O", 0.9072, 0.4123, 0.5117], ["N", 0.8589, 0.1195, 0.3355], ["Ta", 0.8653, 0.5483, 0.0801], ["Ta", 0.1463, 0.2454, 0.3646], ["O", 0.822, 0.3907, 0.1059], ["O", 0.6124, 0.3565, 0.0648], ["N", 0.7998, 0.774, 0.3416], ["Ca", 0.3978, 0.2933, 0.4789], ["O", 0.2308, 0.2079, 0.5015], ["O", 0.0256, 0.3481, 0.3257], ["Ca", 0.8171, 0.5553, 0.4009], ["O", 0.6699, 0.9641, 0.2308], ["N", 0.4322, 0.2973, 0.87], ["Ta", 0.6492, 0.7175, 0.9646], ["N", 0.4464, 0.6795, 0.5866], ["O", 0.4775, 0.4423, 0.5689], ["N", 0.5308, 0.8812, 0.7348], ["O", 0.5776, 0.7118, 0.3801], ["N", 0.6599, 0.9488, 0.4962], ["N", 0.2541, 0.54, 0.1604], ["Ta", 0.5001, 0.2469, 0.0105], ["N", 0.6259, 0.4198, 0.7476], ["N", 0.9125, 0.9304, 0.1758], ["O", 0.4745, 0.5412, 0.1201], ["O", 0.0895, 0.5485, 0.7477], ["O", 0.4958, 0.1495, 0.4096], ["Ta", 0.3356, 0.6587, 0.0687], ["Ta", 0.6586, 0.8619, 0.3624], ["Ta", 0.9139, 0.7699, 0.2297], ["Ta", 0.9869, 0.9057, 0.7242], ["N", 0.8786, 0.7358, 0.0607], ["O", 0.8619, 0.2917, 0.8878], ["Ca", 0.3629, 0.7863, 0.4108], ["Ta", 0.6631, 0.375, 0.2237], ["O", 0.4911, 0.9178, 0.3489], ["Ca", 0.0361, 0.376, 0.8599], ["O", 0.4772, 0.1041, 0.0665], ["Ca", 0.8345, 0.0308, 0.5479], ["O", 0.834, 0.8562, 0.6864], ["N", 0.9859, 0.8871, 0.8883], ["Ca", 0.06, 0.6839, 0.8974], ["O", 0.1834, 0.2483, 0.8734], ["O", 0.219, 0.7247, 0.9907], ["Ta", 0.5364, 0.6513, 0.2239], ["N", 0.9653, 0.6322, 0.5205], ["O", 0.15, 0.4837, 0.524], ["O", 0.3703, 0.0508, 0.8485], ["O", 0.2368, 0.0901, 0.6873], ["O", 0.0511, 0.7817, 0.3201], ["O", 0.3668, 0.9325, 0.5428], ["Ta", 0.4667, 0.7135, 0.7784], ["O", 0.326, 0.8058, 0.7558], ["O", 0.985, 0.912, 0.5032], ["O", 0.7219, 0.0498, 0.7361], ["Ta", 0.5045, 0.0217, 0.4927], ["Ta", 0.5192, 0.5796, 0.4952], ["Ca", 0.7385, 0.2444, 0.7383], ["N", 0.6492, 0.6866, 0.79], ["N", 0.8365, 0.088, 0.0329], ["O", 0.6463, 0.2015, 0.9198], ["O", 0.7258, 0.5761, 0.9909], ["O", 0.203, 0.7118, 0.4737], ["O", 0.157, 0.127, 0.2671], ["Ta", 0.3842, 0.9601, 0.712]]}, "structure_after_r2scan": {"lattice_angstrom": [[11.755, 0.332, 0.438], [0.332, 11.558, 0.007], [0.438, 0.007, 11.756]], "sites_fractional": [["O", 0.0414, 0.3116, 0.671], ["Ca", 0.1138, 0.5123, 0.3227], ["Ta", 0.8031, 0.0587, 0.2041], ["Ta", 0.2982, 0.213, 0.8103], ["O", 0.2796, 0.3519, 0.3314], ["O", 0.8051, 0.2202, 0.5476], ["O", 0.9345, 0.5846, 0.2242], ["Ca", 0.0395, 0.9929, 0.3231], ["Ca", 0.248, 0.6035, 0.6351], ["Ta", 0.6825, 0.9005, 0.7631], ["O", 0.4632, 0.0975, 0.6488], ["N", 0.4707, 0.7169, 0.9563], ["Ta", 0.7734, 0.2378, 0.0053], ["Ta", 0.0969, 0.1663, 0.6173], ["O", 0.7797, 0.3625, 0.3402], ["O", 0.6157, 0.7624, 0.1309], ["O", 0.3942, 0.326, 0.1092], ["O", 0.6791, 0.5704, 0.5498], ["Ta", 0.0162, 0.4875, 0.6009], ["O", 0.7339, 0.214, 0.1818], ["Ta", 0.4553, 0.4156, 0.7484], ["Ca", 0.4855, 0.9433, 0.1575], ["O", 0.091, 0.7854, 0.6553], ["O", 0.9877, 0.5316, 0.9801], ["N", 0.3884, 0.5619, 0.7891], ["Ta", 0.7088, 0.5478, 0.7081], ["O", 0.688, 0.5491, 0.228], ["Ta", 0.0557, 0.7561, 0.4858], ["O", 0.8592, 0.4977, 0.7181], ["Ta", 0.8639, 0.8991, 0.998], ["N", 0.0354, 0.1641, 0.4648], ["O", 0.3286, 0.3265, 0.6889], ["Ta", 0.8955, 0.2606, 0.4204], ["N", 0.7119, 0.8707, 0.925], ["O", 0.5345, 0.3734, 0.2882], ["N", 0.9913, 0.056, 0.6831], ["N", 0.3939, 0.7561, 0.2037], ["Ta", 0.3792, 0.4335, 0.2254], ["O", 0.437, 0.5664, 0.3578], ["O", 0.9221, 0.4105, 0.4952], ["N", 0.868, 0.113, 0.3341], ["Ta", 0.8638, 0.5578, 0.0792], ["Ta", 0.1637, 0.2248, 0.3604], ["O", 0.823, 0.3949, 0.0938], ["O", 0.6219, 0.3427, 0.0654], ["N", 0.8005, 0.7784, 0.3405], ["Ca", 0.3795, 0.3088, 0.4947], ["O", 0.2344, 0.1964, 0.503], ["O", 0.0431, 0.3257, 0.3096], ["Ca", 0.8209, 0.5574, 0.3989], ["O", 0.6711, 0.9722, 0.2346], ["N", 0.4311, 0.2941, 0.8697], ["Ta", 0.6395, 0.7189, 0.9609], ["N", 0.4415, 0.6867, 0.5929], ["O", 0.4719, 0.4481, 0.5753], ["N", 0.5208, 0.8842, 0.7405], ["O", 0.5778, 0.7149, 0.3811], ["N", 0.6485, 0.9537, 0.4969], ["N", 0.2646, 0.5435, 0.1789], ["Ta", 0.5075, 0.2454, 0.0033], ["N", 0.6233, 0.42, 0.7463], ["N", 0.9234, 0.9286, 0.1666], ["O", 0.4828, 0.5475, 0.1268], ["O", 0.083, 0.5455, 0.7359], ["O", 0.4869, 0.1628, 0.4169], ["Ta", 0.3346, 0.6661, 0.0852], ["Ta", 0.6535, 0.866, 0.364], ["Ta", 0.9192, 0.7691, 0.2261], ["Ta", 0.9771, 0.8976, 0.7123], ["N", 0.8712, 0.7364, 0.0652], ["O", 0.8671, 0.2832, 0.8838], ["Ca", 0.3612, 0.7957, 0.4231], ["Ta", 0.6812, 0.3805, 0.2201], ["O", 0.4867, 0.927, 0.3553], ["Ca", 0.0246, 0.383, 0.8556], ["O", 0.4873, 0.1025, 0.0586], ["Ca", 0.8239, 0.0257, 0.539], ["O", 0.8274, 0.8522, 0.677], ["N", 0.9754, 0.8755, 0.8757], ["Ca", 0.0772, 0.6862, 0.8965], ["O", 0.1768, 0.2702, 0.8956], ["O", 0.2113, 0.725, 0.0153], ["Ta", 0.5337, 0.6573, 0.2284], ["N", 0.9684, 0.6278, 0.5141], ["O", 0.1572, 0.4674, 0.5196], ["O", 0.3537, 0.059, 0.8594], ["O", 0.226, 0.1057, 0.7036], ["O", 0.0536, 0.7734, 0.3135], ["O", 0.3585, 0.9418, 0.5562], ["Ta", 0.4527, 0.7176, 0.7886], ["O", 0.3152, 0.8171, 0.7751], ["O", 0.986, 0.9088, 0.4989], ["O", 0.7092, 0.0489, 0.7291], ["Ta", 0.4919, 0.0326, 0.4987], ["Ta", 0.5211, 0.5842, 0.499], ["Ca", 0.7544, 0.2425, 0.7368], ["N", 0.6394, 0.6895, 0.7876], ["N", 0.8289, 0.0747, 0.0277], ["O", 0.6568, 0.2008, 0.9121], ["O", 0.7287, 0.5829, 0.9856], ["O", 0.2078, 0.7004, 0.4657], ["O", 0.1902, 0.0973, 0.2719], ["Ta", 0.3741, 0.9669, 0.7242]]}, "run_times": ["r²SCAN and HSE06 on the channel in our DFT code, 2 runs (3 to 12 atoms): 8 to 30 s each on 16 vCPUs (AMD EPYC, Intel Xeon).", "melt, quench and vibrations of the glass with PET-MAD, 6 runs (103 atoms): 1,207 to 2,504 s each on 4 vCPUs (AMD EPYC, Intel Xeon).", "r²SCAN relaxation of the glass in our DFT code, 6 runs (103 atoms): 112 to 318 s each on 16 vCPUs (AMD EPYC, Intel Xeon).", "levels of the glass in our DFT code, once with HSE06 and twice with dielectric-dependent PBE0, 6 runs (103 atoms): 246 to 1,634 s each on 16 vCPUs (AMD EPYC, Intel Xeon).", "melt and quench of the film with PET-MAD, 16 runs (123 atoms): 855 to 2,671 s each on 4 vCPUs (AMD EPYC, Intel Xeon).", "relaxation of the sheet on the film with PET-MAD and D3, 16 runs (159 atoms): 214 to 642 s each on 4 vCPUs (AMD EPYC, Intel Xeon).", "r²SCAN+rVV10 relaxation of the stack in our DFT code, 16 runs (159 atoms): 57 to 133 s each on 16 vCPUs (AMD EPYC, Intel Xeon)."]}